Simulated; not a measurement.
{"formula": "TaV2", "space_group": "Fd-3m", "property": "formation and cohesive energy", "units": {"formation energy": "eV per atom", "cohesive energy": "eV per atom"}, "notes": ["The measured volume is a single paper's, mostly at room temperature, and other papers' can differ from it by 1 or 2%.", "These energies are for 0 K, without zero-point motion, and without spin–orbit coupling unless their method names it.", "The starting structure is a measured one from the Crystallography Open Database, with 6 atoms in the primitive cell.", "Each ground state has the lowest of a few collinear magnetic orders, which needn't be the real crystal's.", "A method without structure_from relaxed the crystal itself. Its time sums all of its runs on this crystal, with any search of magnetic orders. A method with structure_from starts from that ground state, whose runs its time leaves out, and so does one with relaxed_again_from, which then relaxes the crystal by its own method. Runs on elements and free atoms, which many crystals share, are mostly left out too. Machines differ, so like runs' times can differ severalfold. K-points are counted before symmetry."], "calculated": {"the local density approximation": [{"method": "LDA", "program": "our DFT code", "notes": ["Its PAW files were made for PBE, and in tests two programs' LDA formation energies typically differed by 0.01 eV per atom, and by 0.02 in oxides."], "values": {"formation energy": -0.1}, "volume_above_measured_percent": -7.1, "magnetic_order": "none", "vCPU_hours": 0.14, "longest_run": "Our DFT code, LDA single point (12 atoms, 256 k-points, spin-polarised, light settings): 29 s on 4 vCPUs (Intel Xeon)"}], "GGAs": [{"method": "AM05", "program": "VASP 6.6.1", "values": {"formation energy": -0.109}, "volume_above_measured_percent": -4.8, "magnetic_order": "none"}, {"method": "BLYP", "program": "our DFT code", "values": {"formation energy": -0.093}, "volume_above_measured_percent": 1.7, "magnetic_order": "none", "vCPU_hours": 0.19, "longest_run": "Our DFT code, BLYP single point (12 atoms, 256 k-points, spin-polarised, light settings): 38 s on 4 vCPUs (Intel Xeon)"}, {"method": "PBE", "program": "our DFT code", "values": {"formation energy": -0.11}, "volume_above_measured_percent": -1.2, "magnetic_order": "none", "vCPU_hours": 0.16, "longest_run": "Our DFT code, PBE single point (12 atoms, 256 k-points, spin-polarised, light settings): 35 s on 4 vCPUs (Intel Xeon)"}, {"method": "PBEsol", "program": "our DFT code", "values": {"formation energy": -0.108}, "volume_above_measured_percent": -4.5, "magnetic_order": "none", "vCPU_hours": 0.14, "longest_run": "Our DFT code, PBEsol single point (12 atoms, 256 k-points, spin-polarised, light settings): 34 s on 4 vCPUs (Intel Xeon)"}, {"method": "revPBE", "program": "our DFT code", "values": {"formation energy": -0.112}, "volume_above_measured_percent": 0.3, "magnetic_order": "none", "vCPU_hours": 0.19, "longest_run": "Our DFT code, revPBE single point (12 atoms, 216 k-points, spin-polarised, light settings): 40 s on 4 vCPUs (Intel Xeon)"}, {"method": "RPBE", "program": "our DFT code", "values": {"formation energy": -0.112}, "volume_above_measured_percent": 0.8, "magnetic_order": "none", "vCPU_hours": 0.18, "longest_run": "Our DFT code, RPBE single point (12 atoms, 216 k-points, spin-polarised, light settings): 36 s on 4 vCPUs (Intel Xeon)"}], "GGAs with dispersion forces": [{"method": "BEEF-vdW", "program": "VASP 6.6.1", "values": {"formation energy": -0.108}, "volume_above_measured_percent": -1.0, "magnetic_order": "none"}, {"method": "optB86b-vdW", "program": "VASP 6.6.1", "values": {"formation energy": -0.102}, "volume_above_measured_percent": -3.3, "magnetic_order": "none"}, {"method": "optB88-vdW", "program": "VASP 6.6.1", "values": {"formation energy": -0.096}, "volume_above_measured_percent": -2.2, "magnetic_order": "none"}, {"method": "PBE+D3", "program": "our DFT code", "values": {"formation energy": -0.102}, "volume_above_measured_percent": -4.8, "magnetic_order": "none", "vCPU_hours": 0.13, "longest_run": "Our DFT code, PBE+D3 single point (12 atoms, 216 k-points, spin-polarised, light settings): 26 s on 4 vCPUs (Intel Xeon)"}, {"method": "rev-vdW-DF2", "program": "VASP 6.6.1", "values": {"formation energy": -0.101}, "volume_above_measured_percent": -3.0, "magnetic_order": "none"}, {"method": "revPBE+D3", "program": "our DFT code", "values": {"formation energy": -0.091}, "volume_above_measured_percent": -6.4, "magnetic_order": "none", "vCPU_hours": 0.16, "longest_run": "Our DFT code, revPBE+D3 single point (12 atoms, 256 k-points, spin-polarised, light settings): 41 s on 4 vCPUs (Intel Xeon)"}, {"method": "rVV10", "program": "VASP 6.6.1", "values": {"formation energy": -0.11}, "volume_above_measured_percent": 0.1, "magnetic_order": "none"}, {"method": "vdW-DF-cx", "program": "VASP 6.6.1", "values": {"formation energy": -0.103}, "volume_above_measured_percent": -4.3, "magnetic_order": "none"}, {"method": "vdW-DF2", "program": "VASP 6.6.1", "values": {"formation energy": -0.097}, "volume_above_measured_percent": 3.4, "magnetic_order": "none"}, {"method": "vdW-DF3-opt2", "program": "VASP 6.6.1", "values": {"formation energy": -0.101}, "volume_above_measured_percent": -3.4, "magnetic_order": "none"}], "meta-GGAs": [{"method": "MS2", "program": "VASP 6.6.1", "values": {"formation energy": -0.094}, "volume_above_measured_percent": -3.7, "magnetic_order": "none"}, {"method": "OFR2", "program": "VASP 6.6.1", "notes": ["In our tests this functional took one or more elements, which it isn't run on, to energies that seem too low by over 0.1 eV per atom. A compound could do the same."], "values": {"formation energy": -0.11}, "volume_above_measured_percent": -3.7, "magnetic_order": "none"}, {"method": "revTPSS", "program": "VASP 6.6.1", "notes": ["In our tests this functional took one or more elements, which it isn't run on, to energies that seem too low by over 0.1 eV per atom. A compound could do the same."], "values": {"formation energy": -0.106}, "volume_above_measured_percent": -3.9, "magnetic_order": "none"}, {"method": "r²SCAN", "program": "our DFT code", "values": {"formation energy": -0.122, "cohesive energy": 5.89}, "volume_above_measured_percent": -2.5, "magnetic_order": "none", "vCPU_hours": 0.18, "longest_run": "Our DFT code, r²SCAN single point (12 atoms, 256 k-points, spin-polarised, light settings): 24 s on 4 vCPUs (AMD EPYC)"}, {"method": "r²SCAN", "program": "VASP 6.6.1", "values": {"formation energy": -0.122, "cohesive energy": 5.85}, "volume_above_measured_percent": -2.5, "magnetic_order": "none"}, {"method": "r²SCAN+D3", "program": "our DFT code", "values": {"formation energy": -0.118}, "volume_above_measured_percent": -4.1, "magnetic_order": "none", "vCPU_hours": 0.22, "longest_run": "Our DFT code, r²SCAN+D3 single point (12 atoms, 216 k-points, spin-polarised, light settings): 43 s on 4 vCPUs (Intel Xeon)"}, {"method": "r²SCAN+D4", "program": "our DFT code", "values": {"formation energy": -0.122}, "volume_above_measured_percent": -3.0, "magnetic_order": "none", "vCPU_hours": 0.25, "longest_run": "Our DFT code, r²SCAN+D4 single point (12 atoms, 256 k-points, spin-polarised, light settings): 47 s on 4 vCPUs (Intel Xeon)"}, {"method": "r²SCAN+rVV10", "program": "our DFT code", "values": {"formation energy": -0.121, "cohesive energy": 6.19}, "volume_above_measured_percent": -3.3, "magnetic_order": "none", "vCPU_hours": 0.19, "longest_run": "Our DFT code, r²SCAN+rVV10 single point (12 atoms, 216 k-points, spin-polarised, light settings): 25 s on 4 vCPUs (AMD EPYC)"}, {"method": "SCAN", "program": "VASP 6.6.1", "values": {"formation energy": -0.09}, "volume_above_measured_percent": -4.0, "magnetic_order": "none", "notes_on_the_results": {"notes": ["Its formation energy is from bcc Ta (space group Im-3m) and bcc V (space group Im-3m, ferromagnetic in SCAN, unlike the real metal)."]}}, {"method": "r²SCAN+rVV10, corrected for spin–orbit coupling", "program": "our DFT code", "structure_from": "r²SCAN+rVV10", "spin_orbit_shift_from": {"formation energy": "r²SCAN+rVV10+SOC in our DFT code"}, "values": {"formation energy": -0.129}, "vCPU_hours": 0.031, "longest_run": "Our DFT code, r²SCAN+rVV10+SOC single point with density of states (6 atoms, 6×6×6 k-mesh, 12×12×12 k-mesh for the density of states): 7 s on 16 vCPUs (AMD EPYC)"}, {"method": "r²SCAN, corrected for spin–orbit coupling", "program": "our DFT code", "structure_from": "r²SCAN", "spin_orbit_shift_from": {"formation energy": "r²SCAN+SOC in our DFT code"}, "values": {"formation energy": -0.129}, "vCPU_hours": 0.071, "longest_run": "Our DFT code, r²SCAN+SOC single point with density of states (6 atoms, 6×6×6 k-mesh, 12×12×12 k-mesh for the density of states): 16 s on 16 vCPUs (Intel Xeon)"}], "hybrid functionals": [{"method": "HSE06", "program": "our DFT code", "values": {"formation energy": -0.148}, "volume_above_measured_percent": -3.5, "magnetic_order": "ferromagnetic, too faint to trust", "vCPU_hours": 1.6, "longest_run": "Our DFT code, HSE06 relaxation (6 atoms, 5×5×5 k-mesh, spin-polarised, 4 steps): 1.9 min on 16 vCPUs (AMD EPYC)", "notes_on_the_results": {"notes": ["Its formation energy is from bcc Ta (space group Im-3m) and bcc V (space group Im-3m, ferromagnetic in the lowest state that our search found in HSE06, unlike the real metal; the moments lower it by about 35 meV per atom)."]}}, {"method": "HSE06+D3", "program": "our DFT code", "values": {"formation energy": -0.152}, "volume_above_measured_percent": -8.1, "magnetic_order": "ferromagnetic, too faint to trust", "vCPU_hours": 1.4, "longest_run": "Our DFT code, HSE06+D3 relaxation (6 atoms, 5×5×5 k-mesh, spin-polarised, 5 steps): 94 s on 16 vCPUs (AMD EPYC)", "notes_on_the_results": {"notes": ["Its formation energy is from bcc Ta (space group Im-3m) and bcc V (space group Im-3m, ferromagnetic in the lowest state that our search found in HSE06+D3, unlike the real metal; the moments lower it by about 35 meV per atom)."]}}, {"method": "HSEsol", "program": "our DFT code", "values": {"formation energy": -0.157}, "volume_above_measured_percent": -5.7, "magnetic_order": "ferromagnetic, too faint to trust", "vCPU_hours": 2.3, "longest_run": "Our DFT code, HSEsol relaxation (6 atoms, 5×5×5 k-mesh, spin-polarised, 5 steps): 4.0 min on 16 vCPUs (Intel Xeon)", "notes_on_the_results": {"notes": ["Its formation energy is from bcc Ta (space group Im-3m) and bcc V (space group Im-3m, ferromagnetic in the lowest state that our search found in HSEsol, unlike the real metal)."]}}, {"method": "PBE0", "program": "our DFT code", "values": {"formation energy": -0.17}, "volume_above_measured_percent": -3.5, "magnetic_order": "none", "vCPU_hours": 0.95, "longest_run": "Our DFT code, PBE0 single point (6 atoms, 5×5×5 k-mesh, spin-polarised): 91 s on 16 vCPUs (Intel Xeon)", "notes_on_the_results": {"notes": ["Its formation energy is from bcc Ta (space group Im-3m) and bcc V (space group Im-3m, ferromagnetic in the lowest state that our search found in PBE0, unlike the real metal)."]}}, {"method": "r²SCAN0", "program": "our DFT code", "values": {"formation energy": -0.206}, "volume_above_measured_percent": 0.2, "magnetic_order": "ferrimagnetic", "vCPU_hours": 1.3, "longest_run": "Our DFT code, r²SCAN0 relaxation (6 atoms, 5×5×5 k-mesh, spin-polarised, 5 steps): 1.7 min on 16 vCPUs (AMD EPYC)", "notes_on_the_results": {"notes": ["Its formation energy is from bcc Ta (space group Im-3m) and bcc V (space group Im-3m, ferromagnetic in the lowest state that our search found in r²SCAN0, unlike the real metal)."]}}, {"method": "HSE06, corrected for spin–orbit coupling", "program": "our DFT code", "structure_from": "HSE06", "spin_orbit_shift_from": {"formation energy": "r²SCAN+SOC in our DFT code"}, "values": {"formation energy": -0.156}, "vCPU_hours": 0.027, "longest_run": "Our DFT code, r²SCAN+SOC single point with density of states (6 atoms, 6×6×6 k-mesh, 12×12×12 k-mesh for the density of states): 6 s on 16 vCPUs (AMD EPYC)", "notes_on_the_results": {"notes": ["Its formation energy is from bcc Ta (space group Im-3m) and bcc V (space group Im-3m, ferromagnetic in the lowest state that our search found in HSE06, unlike the real metal; the moments lower it by about 35 meV per atom)."]}}]}, "without_a_value": [{"methods": ["LAK in VASP"], "why": "It gave no result. The electrons did not reach self-consistency."}, {"methods": ["PBE+U in our DFT code"], "why": "Our set-up doesn't run it: PBE+U's Hubbard U and elements' energies were fitted to oxides, and don't hold in an alloy."}]}